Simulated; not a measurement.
{"material": "amorphous Si₄₅Y₃₅B₂₀ oxynitride with 50% N", "nominal_atomic_percent": {"B": 8.4, "N": 28.99, "O": 28.99, "Si": 18.91, "Y": 14.71}, "how_its_cells_were_made": "The learned potential PET-MAD-S 1.6 cooled 6 melts of about 100 atoms (starting temperature 3900 to 4400 K) at 110 to 120 K/ps, with its pressure corrected to DFT's, to 45% of their starting temperature, and then to 300 K in a few ps. VASP, in r²SCAN+rVV10 without spin, then relaxed each glass's atoms and volume at 0 K. Springs kept the hot anions from pairing. So fast a quench leaves more disorder than a real glass has, and the composition may really crystallise or unmix.", "caution": "Some of these results are doubtful; see the notes after them.", "cells": 6, "density": {"method": "The volume that VASP's r²SCAN+rVV10 gave after the learned potential's quench.", "known_error": "It was 4% from the measured density (root mean square) in 45 oxide glasses and dense films.", "g_per_cm3": 3.76}, "thermal_conductivity": {"method": "Calculated by the harmonic theory of Allen and Feldman, in r²SCAN+rVV10 without spin, by our plane-wave PAW DFT code. That relaxed each cell's atoms again at its volume, to 0.003 eV/Å, and found its force constants by perturbation theory, at 500 eV and Γ. They were interpolated to 4×4×4 wavevectors, with the long-ranged forces of the Born charges. A mode's diffusivity sums its couplings to the others by the heat flux, and we gave that sum's delta function a Gaussian's standard deviation of 1.5 meV, which is four spacings of the lower half of the modes. The modes have Bose–Einstein statistics, and the structure is frozen at every temperature. Anharmonicity, the long free paths of sound waves, any electrons' heat and a film's interfaces are left out.", "known_error": "It usually reads low, and it failed its check on films. For about 55 bulk oxide glasses at room temperature, it gave a median 0.8 of the measured value, and 0.65 to 1.1 for eight in ten. About a quarter of those were measured as diffusivities, which we multiplied by our own heat capacities. For 19 oxide and nitride films the median was 0.8 too, but that range was 0.5 to 1.6, and it predicted the changes between one laboratory's films no better than assuming none. In–Zn and In–Ga–Zn oxides read 0.45 to 0.75, and no oxide of Hf or Zr could be checked. Other temperatures are nearly unchecked, and the cold values can be much lower still, as Si₃N₄'s was at 100 K.", "numerical_tests": "In tests on three to fourteen oxide cells each, other k-points, a higher cutoff or HSE06 moved the value at 300 K by under 2%. Twice the atoms moved Al₂O₃'s by 2%, and SiO₂'s by −1 ± 8%. VASP's force constants, with our own sum, agreed within 3% in two cells.", "at_300_k_w_per_m_k": 0.784, "its_standard_error_over_the_cells": 0.02, "by_cell_at_300_k_w_per_m_k": {"1": 0.793, "2": 0.815, "3": 0.788, "4": 0.791, "5": 0.838, "6": 0.677}, "thermal_diffusivity_at_300_k_mm2_per_s": 0.374, "by_temperature_w_per_m_k": {"100 K": 0.381, "150 K": 0.534, "200 K": 0.644, "250 K": 0.724, "300 K": 0.784, "400 K": 0.864, "500 K": 0.912, "600 K": 0.943}}, "minimum_thermal_conductivity": {"method": "Cahill and Pohl's formula, for comparison, with the speeds of sound from Voigt's averages of VASP's r²SCAN+rVV10 elastic constants. For those a learned potential proposed how the ions follow a strain.", "known_error": "For about 75 oxides and nitrides, the value at 300 K was a median 1.0 times the measured one, and 0.7 to 1.6 for eight in ten. Such cells' Young's moduli average about a fifth under the measured ones, so the speeds are probably a tenth low.", "longitudinal_and_transverse_speeds_km_per_s": [6.72, 3.61], "at_300_k_w_per_m_k": 1.2, "at_high_temperature_w_per_m_k": 1.5}, "thermodynamics": {"method": "Our harmonic sums over the same r²SCAN+rVV10 modes of our DFT code, at constant volume.", "known_error": "They weren't checked against measurements. They leave out anharmonicity, expansion, the glass transition and the configurational entropy.", "heat_capacity_j_per_g_k": {"100 K": 0.198, "150 K": 0.313, "200 K": 0.41, "250 K": 0.491, "300 K": 0.557, "400 K": 0.654, "500 K": 0.718, "600 K": 0.76}, "vibrational_entropy_at_300_k_j_per_k_and_mole_of_atoms": 14.7, "zero_point_energy_mev_per_atom": 97.1}, "vibrations": {"method": "Our sums over the same harmonic r²SCAN+rVV10 modes and Allen–Feldman diffusivities of our DFT code, with the cells pooled. A participation ratio is 1 where all atoms share a mode's energy equally.", "known_error": "They weren't checked against measurements. In four cells of various glasses, VASP's wavenumbers agreed within about 5 cm⁻¹ (root mean square). So small a cell describes the lowest band poorly, and overstates a localised mode's participation ratio.", "columns": ["per cent of the modes", "their mean diffusivity in mm²/s", "per cent of the conductivity at 300 K", "their mean participation ratio at Γ", "per cent of the infrared intensity at Γ, by the Born charges of every cell"], "by_wavenumber_per_cm": {"0 to 100": [5.0, 0.795, 16.8, 0.18, 0.5], "100 to 200": [13.8, 0.496, 28.1, 0.27, 3.2], "200 to 300": [13.4, 0.381, 19.5, 0.4, 5.5], "300 to 400": [12.1, 0.324, 13.3, 0.4, 5.7], "400 to 500": [11.0, 0.31, 10.1, 0.37, 8.0], "500 to 600": [8.6, 0.252, 5.4, 0.31, 7.2], "600 to 700": [6.9, 0.153, 2.2, 0.22, 5.1], "700 to 800": [6.2, 0.16, 1.6, 0.21, 9.1], "800 to 900": [6.6, 0.159, 1.3, 0.17, 14.7], "900 to 1000": [6.6, 0.167, 1.1, 0.15, 13.7], "1000 to 1100": [3.9, 0.154, 0.4, 0.1, 8.5], "1100 to 1200": [2.5, 0.105, 0.1, 0.06, 5.9], "1200 to 1300": [1.4, 0.081, 0.0, 0.04, 4.0], "1300 to 1400": [1.4, 0.079, 0.0, 0.04, 5.6], "1400 to 1500": [0.3, 0.066, 0.0, 0.02, 0.9], "1500 to 1600": [0.1, 0.035, 0.0, 0.02, 0.3], "1700 to 1800": [0.1, 0.019, 0.0, 0.02, 1.0], "1900 to 2000": [0.1, 0.082, 0.0, 0.02, 0.9]}}, "dielectric_response": {"method": "Perturbation theory in r²SCAN+rVV10 by our DFT code, on a shifted 2×2×2 mesh, with the ions' part from the harmonic modes at Γ. One soft mode can dominate that part in a cell, so these are medians over every cell.", "known_error": "These weren't themselves checked against measurements. In 356 oxide cells both constants were a median 2% above those of a method in VASP, whose static constant erred by about 25% against measured oxides. That one was 1.6 to 1.8 times too high for five of nine films with much La or Zr, and only 0.4 to 0.6 of the four highest measured constants, those of Nb₂O₅, SrTa₂O₆, LaLuO₃ and a bismuth borate.", "electronic_dielectric_constant": 3.86, "static_dielectric_constant": 11.8, "mean_born_charges_e": {"B": 2.05, "N": -2.43, "O": -2.12, "Si": 3.2, "Y": 3.72}}, "notes_on_the_results": {"caution": ["In these cells, as last relaxed in r²SCAN+rVV10 by our DFT code, boron has only two neighbours within 2 Å at 5 of 50 sites. The learned potential's fast quench often leaves such atoms, which a real glass needn't have. In r²SCAN+rVV10, cells with them typically have a harmonic mode at 1,800 to 2,100 cm⁻¹, which cells without them lack."]}, "run_times": ["r²SCAN+rVV10 relaxation, perturbation theory with a field and Allen–Feldman sums in our DFT code, 6 runs (100 atoms): 377 to 424 s each on 16 vCPUs (AMD EPYC)."]}